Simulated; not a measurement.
{"formula": "Sc3AlTe6", "space_group": "Cmc2_1", "property": "spin–orbit splittings at the band edges", "method": {"name": "r²SCAN with spin–orbit coupling", "program": "dft", "known_error": "In our tests on 11 semiconductors with no atom heavier than tellurium, r²SCAN's split-off energies were typically 5% under the measured ones (in Carrier and Wei, arXiv:cond-mat/0403409), while its gaps are usually too narrow, and its spin splittings have had only one test against measurement (Sakano et al., arXiv:1205.3005)."}, "notes": ["The bands, and so the gap, were made self-consistent with spin–orbit coupling, with no atom moved.", "Coordinates of k are in the reciprocal axes of the conventional cell.", "The remaining notes are on the crystal's structure and ground state.", "Without spin–orbit coupling, a narrow gap in r²SCAN+rVV10 of a compound of Sb, Te, Hg or Tl can be too wide as well as too narrow."], "values": {"r²SCAN_gap_without_the_coupling_eV": 0.93, "r²SCAN_gap_with_the_coupling_eV": 0.86, "valence_top_at": "zone-boundary point k = (0, 1, 0)", "conduction_bottom_at": "zone-boundary point k = (0, 1, 0)", "valence_spin_splitting_meV": 0, "valence_spin_splitting_coefficient_α_eV_Å": 0.19, "conduction_spin_splitting_meV": 0, "conduction_spin_splitting_coefficient_α_eV_Å": 0.08}, "structure": {"cell": {"a": 11.592, "b": 14.324, "c": 6.958}, "sites": [["Sc", "4a", 0, 0.0934, 0], ["Sc", "8b", 0.1811, 0.4038, 0.1081], ["Al", "4a", 0, 0.2921, 0.6408], ["Te", "4a", 0, 0.2798, 0.2681], ["Te", "4a", 0, 0.4605, 0.7932], ["Te", "8b", 0.1644, 0.0384, 0.3017], ["Te", "8b", 0.1728, 0.2245, 0.8347]], "relaxed_in": "r²SCAN+rVV10", "starting_structure": "a calculated one from the Alexandria database"}, "ground_state": {"method": "r²SCAN+rVV10", "program": "dft", "energy_above_hull_meV_per_atom": 104, "magnetic_order": "none"}, "notes_on_the_results": {"notes": ["Without the coupling, neither edge is a threefold level that lies clear of the other bands, so no split-off energy is given.", "Spins at the valence edge: the band's two branches lie within 1 meV of each other. Near the zone-boundary point k = (0, 1, 0) they part by 2αk, with a linear coefficient α of 0.19 eV Å along [1 0 0] and next to nothing across it. The spins keep mostly to one axis, along [0 1 0]. Their component along it makes up 100% of their squared length, with each direction of k weighted by its splitting squared. Rashba's pattern makes up 48% of the spins' squared length, with the same weights.", "Spins at the conduction edge: the band's two branches lie within 1 meV of each other. Near the zone-boundary point k = (0, 1, 0) they part by 2αk, with a linear coefficient α of 0.08 eV Å along [1 0 0] and next to nothing across it. The spins keep mostly to one axis, along [0 1 0]. Their component along it makes up 92% of their squared length, with each direction of k weighted by its splitting squared. Rashba's pattern makes up 77% of the spins' squared length, with the same weights."]}, "run_times": {"this_property": ["r²SCAN single point, 2 runs (20 atoms): 20 s (16 k-points) and 47 s (64 k-points) on 4 vCPUs (Intel Xeon).", "r²SCAN single point with band energies, 3 runs (20 atoms, 48 k-points): from 16 s (bands at 14 k-points) to 51 s (bands at 67 k-points) on 16 vCPUs (Intel Xeon), summing to 98 s.", "r²SCAN+SOC single point with band energies (20 atoms, 32 k-points, with a search for the band edges over many further k-points): 4.3 min on 16 vCPUs (Intel Xeon).", "Together these used 99 vCPU-minutes."]}}